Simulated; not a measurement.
{"material": "amorphous Hf₅₈Al₂₅Ta₁₇ oxide", "nominal_atomic_percent": {"Al": 8.45, "Hf": 19.59, "O": 66.22, "Ta": 5.74}, "how_its_cells_were_made": "The learned potential PET-MAD-S 1.6 cooled 6 melts of about 99 atoms (starting temperature 4200 to 4500 K) at 92 to 99 K/ps, with its pressure corrected to DFT's, to 45% of their starting temperature, and then to 300 K in a few ps. VASP, in r²SCAN+rVV10 without spin, then relaxed each glass's atoms and volume at 0 K. Springs kept the hot anions from pairing. So fast a quench leaves more disorder than a real glass has, and the composition may really crystallise or unmix.", "cell": "Number 4 of 6. One cell's values scatter about the glass's.", "atoms_in_the_cell": {"Al": 8, "Hf": 19, "O": 65, "Ta": 6}, "structure": {"method": "A learned potential's quench, last relaxed in r²SCAN+rVV10 by our DFT code.", "cubic_cell_side_angstrom": 10.613, "positions_angstrom": {"Al": [[4.49, 7.94, 6.01], [10.35, 9.26, 1.98], [8.8, 4.84, 7.94], [2.25, 8.75, 4.1], [0.12, 2.39, 7.71], [8.81, 10.28, 5.71], [3.48, 0.31, 2.82], [7.42, 0.41, 8.22]], "Hf": [[2.74, 3.05, 6.33], [7.28, 9.09, 0.22], [1.32, 5.52, 8.42], [10.17, 7.76, 4.92], [6.65, 8.55, 3.7], [1.74, 10.22, 6.59], [2.39, 5.66, 4.71], [10.4, 4.27, 3.67], [2.21, 5.82, 0.94], [8.03, 2.95, 5.86], [0.74, 1.35, 4.17], [5.53, 1.53, 0.7], [8.68, 7.72, 8.24], [3.23, 2.94, 9.46], [4.07, 8.68, 0.88], [8.23, 1.18, 2.87], [7.43, 5.61, 3.35], [9.18, 6.32, 0.48], [8.32, 2.78, 10.05]], "O": [[1.33, 8.38, 5.71], [6.87, 3.15, 0.88], [4.33, 3.32, 0.61], [1.75, 5.3, 2.79], [7.04, 1.28, 9.68], [10.06, 6.15, 7.79], [5.77, 5.0, 9.52], [5.45, 9.28, 9.91], [0.47, 5.63, 10.61], [4.95, 6.48, 6.95], [8.55, 4.54, 4.64], [6.05, 6.72, 4.07], [3.57, 9.13, 7.08], [4.3, 6.27, 1.07], [9.2, 1.88, 1.03], [4.16, 1.94, 5.46], [7.54, 6.07, 7.52], [2.19, 5.17, 6.64], [7.45, 3.53, 7.9], [9.43, 5.37, 2.28], [7.18, 5.85, 1.31], [5.55, 9.05, 5.19], [8.83, 4.74, 9.76], [4.25, 3.68, 7.73], [9.83, 1.87, 9.08], [0.67, 9.83, 8.23], [10.12, 7.82, 9.76], [1.96, 7.34, 8.63], [7.96, 10.2, 4.16], [1.73, 2.09, 10.49], [3.0, 0.98, 7.71], [4.63, 1.73, 2.89], [2.76, 4.9, 9.82], [6.2, 3.96, 5.81], [3.38, 9.11, 2.78], [10.08, 0.26, 2.71], [0.5, 10.05, 0.55], [9.49, 2.25, 4.35], [2.1, 7.79, 0.75], [8.44, 7.44, 3.87], [2.43, 10.55, 4.58], [3.34, 7.39, 4.72], [0.63, 8.41, 3.24], [7.05, 0.27, 1.54], [0.29, 5.94, 4.83], [5.74, 4.35, 2.86], [1.03, 1.6, 6.37], [7.65, 7.31, 9.95], [10.49, 10.37, 5.28], [8.94, 8.41, 1.38], [1.41, 3.34, 4.71], [5.89, 10.58, 7.55], [4.24, 0.06, 1.21], [5.99, 8.47, 1.74], [8.26, 0.99, 6.74], [3.8, 4.3, 4.78], [4.53, 1.37, 9.59], [0.41, 2.82, 2.39], [1.55, 3.32, 8.18], [9.73, 3.63, 6.93], [6.97, 2.17, 4.19], [3.0, 9.55, 9.81], [1.88, 0.93, 2.41], [8.14, 9.6, 8.93], [8.89, 8.62, 6.39]], "Ta": [[4.31, 10.34, 8.47], [1.21, 8.75, 9.65], [0.52, 1.41, 1.06], [5.8, 4.94, 7.56], [5.6, 4.86, 0.82], [5.16, 2.99, 4.25]]}}, "density": {"method": "The volume that VASP's r²SCAN+rVV10 gave after the learned potential's quench.", "known_error": "It was 4% from the measured density (root mean square) in 45 oxide glasses and dense films.", "g_per_cm3": 7.96}, "thermal_conductivity": {"method": "Calculated by the harmonic theory of Allen and Feldman, in r²SCAN+rVV10 without spin, by our plane-wave PAW DFT code. That relaxed the cell's atoms again at its volume, to 0.003 eV/Å, and found its force constants by perturbation theory, at 500 eV and Γ. They were interpolated to 4×4×4 wavevectors, with the long-ranged forces of the Born charges. A mode's diffusivity sums its couplings to the others by the heat flux, and we gave that sum's delta function a Gaussian's standard deviation of 1.2 meV, which is four spacings of the lower half of the modes. The modes have Bose–Einstein statistics, and the structure is frozen at every temperature. Anharmonicity, the long free paths of sound waves, any electrons' heat and a film's interfaces are left out.", "known_error": "It usually reads low, and it failed its check on films. For about 55 bulk oxide glasses at room temperature, it gave a median 0.8 of the measured value, and 0.65 to 1.1 for eight in ten. About a quarter of those were measured as diffusivities, which we multiplied by our own heat capacities. For 19 oxide and nitride films the median was 0.8 too, but that range was 0.5 to 1.6, and it predicted the changes between one laboratory's films no better than assuming none. In–Zn and In–Ga–Zn oxides read 0.45 to 0.75, and no oxide of Hf or Zr could be checked. Other temperatures are nearly unchecked, and the cold values can be much lower still, as Si₃N₄'s was at 100 K.", "at_300_k_w_per_m_k": 0.812, "along_x_y_and_z_at_300_k_w_per_m_k": [0.878, 0.717, 0.841], "by_temperature_w_per_m_k": {"100 K": 0.384, "150 K": 0.538, "200 K": 0.657, "250 K": 0.746, "300 K": 0.812, "400 K": 0.897, "500 K": 0.945, "600 K": 0.975}}, "dielectric_response": {"method": "Perturbation theory in r²SCAN+rVV10 by our DFT code, on a shifted 2×2×2 mesh, with the ions' part from the harmonic modes at Γ. One soft mode can dominate that part in a cell.", "known_error": "These weren't themselves checked against measurements. In 356 oxide cells both constants were a median 2% above those of a method in VASP, whose static constant erred by about 25% against measured oxides. That one was 1.6 to 1.8 times too high for five of nine films with much La or Zr, and only 0.4 to 0.6 of the four highest measured constants, those of Nb₂O₅, SrTa₂O₆, LaLuO₃ and a bismuth borate.", "electronic_dielectric_constant": 4.11, "static_dielectric_constant": 18.0, "mean_born_charges_e": {"Al": 3.04, "Hf": 4.98, "O": -2.41, "Ta": 6.31}}, "run_times": ["r²SCAN+rVV10 relaxation, perturbation theory with a field and Allen–Feldman sums in our DFT code (98 atoms): 649 s on 16 vCPUs (AMD EPYC)."]}